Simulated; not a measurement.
{"formula": "NbNiSi2", "space_group": "P4/nmm", "property": "altermagnetism and spin splitting", "method": {"name": "r²SCAN", "program": "dft", "known_error": "Its classing of a given order agreed with a second analysis for all 137 antiferromagnets in our tests, so it is as sure as the calculated order and structure."}, "notes": ["These values belong to the calculated collinear order, which may well not be the real one, and another order would have others.", "The remaining notes are on the crystal's structure and ground state.", "r²SCAN can give a metal moments that are too large, or that the real one lacks, and can choose the wrong order."], "caution": "The crystal's structure or ground state is in some doubt; see the notes after the results.", "structure": {"origin_choice": 2, "cell": {"a": 3.559, "c": 8.672}, "sites": [["Nb", "2c", 0.25, 0.25, 0.2706], ["Ni", "2a", 0.75, 0.25, 0], ["Si", "2b", 0.75, 0.25, 0.5], ["Si", "2c", 0.25, 0.25, 0.8326]], "relaxed_in": "r²SCAN", "starting_structure": "a calculated one from the Alexandria database"}, "values": {"is_altermagnet": false, "largest_spin_moment_within_a_sphere_μB": 0.43}, "ground_state": {"method": "r²SCAN", "program": "dft", "energy_above_hull_meV_per_atom": 29, "magnetic_order": "antiferromagnetic", "kind_of_order_is_decided_in_this_method": false}, "notes_on_the_results": {"notes": ["In the calculated order, spins are parallel out to 7.96 Å, and opposed in all of the Ni–Ni pairs at 8.67 Å and in all at 9.03 Å. The real crystal's pattern can be another.", "It isn't an altermagnet, since a translation takes one spin's atoms to the other's, which makes the two spins' bands the same at every k-point. None of the orders that were searched is one.", "The remaining notes are on the crystal's structure and ground state.", "The magnetic order is undecided, since the lowest states are too close to rank with confidence."]}}